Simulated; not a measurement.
{"formula": "CdZnSe2", "space_group": "Pnma", "property": "dielectric response", "method": {"name": "r²SCAN perturbation theory for the field, and r²SCAN+rVV10 finite displacements for the vibrations, at 0 K", "program": "dft", "known_error": "In our tests against measurements, in r²SCAN, electronic permittivities of main-group and closed-shell compounds were typically 4% too high (65 crystals)."}, "notes": ["In our tests on crystals that have gaps under 1.5 eV and no Pb or Bi, the electronic permittivity was up to 40% off.", "The indices and the reflectance, at normal incidence, hold well below the gap and above the vibrations, and the polarisability is by Clausius and Mossotti's relation. A single permittivity is a mean over directions, and the single index and the reflectance follow from the mean electronic permittivity. The principal indices are listed lowest first, and the birefringence is their spread.", "Tensors have x along a and y in the plane of a and b, and a Born tensor is that of the atom at its site's listed position, with a row for each direction of the field. An element's sites are numbered in the structure's order.", "The listed frequencies are harmonic, at Γ and transverse, with each degenerate set given once, and a negative one is imaginary. Stability away from Γ wasn't calculated.", "The remaining notes are on the crystal's structure and ground state.", "The gap in r²SCAN+rVV10 is typically 20 to 30% too narrow, by our tests."], "caution": "Some of these results are doubtful; see the notes after them.", "structure": {"cell": {"a": 6.739, "b": 3.949, "c": 14.593}, "sites": [["Cd", "4c", 0.1737, 0.25, 0.0909], ["Zn", "4c", 0.3036, 0.25, 0.8374], ["Se", "4c", 0.163, 0.25, 0.6846], ["Se", "4c", 0.2877, 0.25, 0.4305]], "relaxed_in": "r²SCAN+rVV10", "starting_structure": "a calculated one from the Alexandria database"}, "values": {"static_permittivity": null, "electronic_permittivity": 7.12, "ionic_permittivity": null, "refractive_index": 2.67, "principal_refractive_indices": [2.594, 2.694, 2.715], "birefringence": 0.121, "reflectance_below_the_gap": 0.207, "electronic_polarisability_Å3_per_formula_unit": 15.6, "static_permittivity_tensor": null, "electronic_permittivity_tensor": [[6.73, 0, 0], [0, 7.37, 0], [0, 0, 7.26]], "born_charges_e": [{"site": "Cd", "mean": 2.42, "tensor": [[2.05, 0, 0.62], [0, 2.77, 0], [0.29, 0, 2.43]]}, {"site": "Zn", "mean": 2.19, "tensor": [[2.16, 0, -0.28], [0, 2.21, 0], [-0.02, 0, 2.2]]}, {"site": "Se1", "mean": -2.14, "tensor": [[-2.28, 0, 0.05], [0, -1.89, 0], [-0.06, 0, -2.25]]}, {"site": "Se2", "mean": -2.47, "tensor": [[-1.93, 0, -0.32], [0, -3.1, 0], [-0.41, 0, -2.38]]}], "infrared_active_frequencies_cm-1": [43, 49, 78, 79, 91, 110, 144, 159, 160, 169, 171, 185, 190, 204, 211, 223, 226], "permittivity_that_each_adds": null, "other_optical_frequencies_cm-1": [-32, 8, 23, 25, 41, 42, 44, 53, 58, 62, 73, 89, 113, 143, 158, 162, 162, 163, 166, 175, 176, 178, 190, 192, 199, 212, 225, 246], "highest_polar_longitudinal_frequency_cm-1": 243}, "ground_state": {"method": "r²SCAN+rVV10", "program": "dft", "energy_above_hull_meV_per_atom": 85, "magnetic_order": "none"}, "notes_on_the_results": {"notes": ["The least direct gap is only 1.11 eV in r²SCAN+rVV10, whose gaps are usually too narrow, so the electronic permittivity and the figures that grow with it may be too large. In our tests r²SCAN's ε∞ was 7% above measurement in GaAs, but 29% in Cu₂O, whose band edge has d states.", "The static permittivity is too unsure to count as a result. A vibration at Γ is imaginary, at 32i cm⁻¹, so in r²SCAN+rVV10 the crystal would distort, unless zero-point motion or heat holds it. The ions' response holds only at a minimum. Moving the atoms along the vibration at 32i cm⁻¹ would lower the space group to P2_1/c. As calculated, the static permittivity would be 9.91 along a, 17.4 along b and 15.3 along c, with a mean of 14.2.", "The lowest optical vibration's kinetic energy is 51% Se, 38% Cd and 11% Zn, and the highest one's 50% Zn and 47% Se.", "By site, the lowest vibration's kinetic energy is 38% Cd, 30% Se1, 20% Se2 and 11% Zn.", "The structure's symmetry forbids piezoelectricity.", "The remaining notes are on the crystal's structure and ground state.", "Another structure of this formula, one built by analogy in space group I-42d, lies 81 meV per atom below the crystal."]}, "run_times": {"this_property": ["r²SCAN+rVV10 finite-difference Γ-point phonons with their ground state (16 atoms, 64 k-points): 3.5 min on 16 vCPUs (Intel Xeon).", "r²SCAN DFPT permittivity and Born charges with their ground state (16 atoms, 64 k-points, 512-point k-mesh for the density and further k-points of its own for the field's response): 4.7 min on 16 vCPUs (AMD EPYC).", "Together these used 2.2 vCPU-hours."]}}